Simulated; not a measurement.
{"formula": "RbAg2NbBr8", "space_group": "P-1", "property": "refractive index and optical absorption", "method": {"name": "r²SCAN+rVV10 by independent particles, moved to HSE06's gap, without excitons, local fields, phonons or spin–orbit coupling", "program": "dft", "known_error": "In our tests on 54 crystals with direct gaps over 1.2 eV, it missed the refractive index measured below the gap by 3% on average, while Abbe numbers were about a quarter too high, and absorption near the edge was often only half the measured."}, "notes": ["The onsets share the error of HSE06's gap. In our tests on nine compounds of Cu with an early transition metal, HSE06 was usually too wide, by 0.3 eV on average, and in two such oxides of Ag it was within 0.25.", "Coordinates of k are in the reciprocal axes of the conventional cell.", "The remaining notes are on the crystal's structure and ground state.", "r²SCAN+rVV10 puts Cu's and Ag's filled d levels too high, so such a compound's gap is typically 1 to 2 eV too narrow, and can close."], "caution": "Some of these results are doubtful; see the notes after them.", "structure": {"cell": {"a": 6.522, "b": 7.063, "c": 8.836, "alpha": 70.86, "beta": 81.33, "gamma": 82.2}, "sites": [["Rb", "1a", 0, 0, 0], ["Ag", "2i", 0.4746, 0.4988, 0.8113], ["Nb", "1g", 0, 0.5, 0.5], ["Br", "2i", 0.0451, 0.513, 0.7806], ["Br", "2i", 0.1568, 0.8292, 0.3773], ["Br", "2i", 0.3539, 0.3048, 0.4865], ["Br", "2i", 0.5018, 0.8046, 0.9228]], "relaxed_in": "r²SCAN+rVV10", "starting_structure": "a calculated one from the Alexandria database"}, "values": {"refractive_index_at_long_wavelengths": 2.53, "electronic_permittivity": 6.42, "refractive_index_at_589_nm": 2.42, "refractive_index_at_589_nm_by_polarisation": {"at 28° from c": 2.07, "at 53° from a": 2.3, "at 39° from a": 2.85}, "birefringence_at_long_wavelengths": 0.53, "birefringence_at_589_nm": 0.774, "abbe_number": null, "onset_of_direct_absorption_at_1_per_μm_eV": 0.75, "onset_above_band_gap_eV": 0.0, "onset_of_direct_absorption_at_10_per_μm_eV": 1.31, "direct_absorption_at_589_nm_per_μm": 20, "efficiency_of_an_ideal_solar_cell_0.5_μm_thick_by_direct_absorption_percent": 24.6}, "ground_state": {"method": "r²SCAN+rVV10", "program": "dft", "energy_above_hull_meV_per_atom": 75, "magnetic_order": "none"}, "notes_on_the_results": {"notes": ["Every transition is moved up by 0.51 eV, which makes the least direct gap 0.75 eV, as in HSE06. That is also its band gap.", "The transition across r²SCAN+rVV10's least direct gap, at the zone-boundary point k = (0.5, 0, 0.5), is weak: its Kane energy 2|p|²/m is 0.24 eV, as a mean over polarisations. No transition at that point up to 3.0 eV higher has a mean Kane energy of 1 eV.", "Some polarisation reaches 1 per μm at 0.75 eV, and at 1.09 eV all of them do, a spread of 0.34 eV. The first polarisation lies at 42° from b and the last at 49° from c, 78° apart.", "Up to 8 eV, the mean ε₂, smoothed by 0.1 eV, has peaks of 3.7 at 1.3 eV, 3.9 at 2.1 eV, 3.2 at 3.3 eV and 2.7 at 5.8 eV.", "Light of 589 nm lies above the direct gap, so the index there is the real part of a complex one, which we haven't tested and which can change fast with the wavelength. The mean index doesn't rise from 656 nm to 486, where it is 2.41 and 1.84, so it has no Abbe number.", "Sunlight (AM1.5G) offers 57.6 mA/cm² above the band gap of 0.75 eV, of which a film 500 nm thick on a mirror, with no reflection at its front, absorbs 56.8. With only the radiative loss of a perfect absorber with that gap, a film's efficiency would be 24.6%. That is as uncertain as the absorption near the edge.", "The shift exceeds the gap that it corrects, so the strength of the absorption near the edge is uncertain.", "Where absorption is strong near so narrow a direct gap, a small error in that gap changes the index greatly, even at long wavelengths. So the index, the permittivity and any birefringence may be far off."]}, "run_times": {"this_property": ["HSE06 single point with band energies, 2 runs (12 atoms, 45 k-points, bands at 7 k-points): 21 to 25 s each on 32 vCPUs (Intel Xeon).", "HSE06 single point (12 atoms, 45 k-points): 29 s on 32 vCPUs (Intel Xeon).", "r²SCAN+rVV10 single point with independent-particle optics (12 atoms, 96 k-points, 129 bands, k·p interpolation between the k-points): 39 s on 16 vCPUs (Intel Xeon).", "r²SCAN+rVV10 single point with independent-particle optics (12 atoms, 96 k-points, 1 k-point for the optics, 22 empty bands): 11 s on 16 vCPUs (AMD EPYC).", "Together these used 53 vCPU-minutes."]}}